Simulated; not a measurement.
{"formula": "HfTiO4", "space_group": "I4_1/a", "property": "point defect", "of": {"defect": "N on O's site"}, "method": {"name": "HSE06 supercell at one k-point, with the atoms held where r²SCAN left them after a search in PBEsol, and corrected for its size", "program": "VASP 6.6.1, with our DFT code for the band gap and the permittivities, and pydefect 0.10.1 for the correction"}, "notes": ["Charges from +3 to −1 were calculated, in a supercell of 96 atoms whose images lie 9.9 Å apart. There, at one mean-value k-point, away from Γ, VASP relaxed 16 defect structures with PBEsol, and then, with r²SCAN, the best at each charge that the defect held. A relaxation stops, often at its first step in the second functional, once it is predicted to gain under 4 meV more in the first or 8 meV in the second, and that gain is counted. One that runs out of steps may have up to 50 meV left. The size correction (after Kumagai and Oba) uses a static permittivity of 16 to 34 by axis.", "The remaining notes are on the crystal's structure and ground state.", "In a wide-gap oxide of Ti, V, Nb, Ta, Mo or W, the gap in r²SCAN is typically 0 to 15% below the measured edge of absorption, by our tests."], "caution": "Some of these results are doubtful; see the notes after them.", "values": {"host_band_gap_eV": 4.97, "stable_charges": [3, 2, 1, -1], "further_charges_may_be_stable": true, "transition_levels": [{"charges": "+3/+2", "above_valence_band_eV": 1.74, "below_conduction_band_eV": 3.22}, {"charges": "+2/+1", "above_valence_band_eV": 1.85, "below_conduction_band_eV": 3.12}, {"charges": "+1/-1", "above_valence_band_eV": 1.91, "below_conduction_band_eV": 3.06}]}, "structure": {"origin_choice": 2, "cell": {"a": 4.944, "c": 10.421}, "sites": [["Hf", "4a", 0, 0.25, 0.125], ["Ti", "4b", 0, 0.25, 0.625], ["O", "16f", 0.1862, 0.0172, 0.2885]], "relaxed_in": "r²SCAN", "starting_structure": "a calculated one from the Alexandria database"}, "ground_state": {"method": "r²SCAN", "program": "our DFT code", "energy_above_hull_meV_per_atom": 19, "magnetic_order": "none"}, "notes_on_the_results": {"notes": ["VASP then ran HSE06 on five of the defect's structures and on the perfect cell, with the atoms held. Those are the states that were stable in r²SCAN or might become so, and the hybrid hasn't tested any other charge. The valence-band top is the perfect cell's highest level, moved by r²SCAN's step from its k-point to the true top, and the gap of 5.0 eV is HSE06's by our DFT code. These values leave out spin–orbit coupling, which hardly changes the ground state's gap.", "As the Fermi level rises through the gap, the defect's charge goes from +3 to +2, then +1, then −1. (+3/+2) lies 1.74 eV above the valence-band top and 3.22 eV below the conduction-band bottom. (+2/+1) lies 1.85 eV above the valence-band top and 3.12 eV below the conduction-band bottom. (+1/−1) lies 1.91 eV above the valence-band top and 3.06 eV below the conduction-band bottom. It takes more than one electron at once (negative U), and there the charge 0 lies 0.22 eV higher.", "Counting from the valence-band top, the study from r²SCAN's energies, in the same gap, has (+3/+2) at 1.50 eV; (+2/−1) at 1.79 eV.", "At a charge of −1, it has 2 Ti at 1.85 to 2.13 Å and 2 Hf at 2.14 to 2.28 Å, where O had 1 Ti at 1.85 Å and 2 Hf at 2.13 to 2.25 Å, and lies 0.3 Å off the site. At a charge of +1, it has 1 O at 1.47 Å, 1 Ti at 1.98 Å and 2 Hf at 2.19 to 2.26 Å, where O had 1 Ti at 1.85 Å and 2 Hf at 2.13 to 2.25 Å, and one O atom has moved 1.0 Å towards the defect's site. At a charge of +2, with one unpaired electron and 78% of the atoms' spin on one N and one O, it has 1 O at 1.34 Å and 1 Hf at 2.32 Å, where O had 1 Ti at 1.85 Å and 2 Hf at 2.13 to 2.25 Å (of which 1 Hf is now 2.45 Å away and 1 Ti is now 2.09 Å away), and lies 0.3 Å off the site, and one O atom has moved 1.1 Å towards the defect's site. At a charge of +3, it has 2 O at 1.44 to 1.49 Å and 1 Hf at 2.18 Å, where O had 1 Ti at 1.85 Å and 2 Hf at 2.13 to 2.25 Å (of which 1 Hf is now 3.19 Å away and 1 Ti is now 2.14 Å away), and lies 0.9 Å off the site, and one O atom has moved 1.0 Å towards the defect's site.", "No charge more positive than +3 was calculated, though it may reach one, so a level may be missing. Only the nearest neighbours are listed, so longer bonds may be left out.", "The charge +2 is stable by only 0.06 eV, which is within this method's error, so it may not be stable at all. In such a compound of Ti, HSE06's gap may be too wide as well as too narrow, and the levels' depths err with it."], "on_the_method": {"known_error": "Only two deep acceptors' levels were checked, which were 0.06 and 0.13 eV deeper than measured."}}, "run_times": {"this_property": ["Our DFT code, r²SCAN single point (12 atoms, 75 k-points): 7 s on 4 vCPUs (Intel Xeon).", "Our DFT code, HSE06 single point with band energies (12 atoms, 4×4×4 k-mesh, bands at 3 k-points): 39 s on 16 vCPUs (AMD EPYC).", "Our DFT code, r²SCAN single point with band energies (12 atoms, 147 k-points, bands at 4 k-points): 9 s on 4 vCPUs (AMD EPYC).", "Our DFT code, r²SCAN DFPT Γ-point phonons, permittivity and Born charges with their ground state (12 atoms, 75 k-points, further k-points of its own for the field's response): 19 s on 16 vCPUs (AMD EPYC).", "pydefect, finite-size charge corrections, 21 runs: 2 to 4 s each on 4 vCPUs, summing to 62 s.", "Its runs, timed or not, include those on the perfect crystal, and the semilocal search for the defect's structures."]}}